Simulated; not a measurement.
{"material": "amorphous Zr₉₀Ge₅Te₅ oxide", "nominal_atomic_percent": {"Ge": 1.67, "O": 66.67, "Te": 1.67, "Zr": 30.0}, "how_its_cells_were_made": "The learned potential PET-MAD-S 1.6 cooled 6 melts of about 100 atoms (starting temperature 3800 to 4100 K) at 83 to 90 K/ps, with its pressure corrected to DFT's, to 45% of their starting temperature, and then to 300 K in a few ps. VASP, in r²SCAN+rVV10 without spin, then relaxed each glass's atoms and volume at 0 K. Springs kept the hot anions from pairing. So fast a quench leaves more disorder than a real glass has, and the composition may really crystallise or unmix.", "cell": "Number 3 of 6. One cell's values scatter about the glass's.", "atoms_in_the_cell": {"Ge": 2, "O": 66, "Te": 1, "Zr": 30}, "structure": {"method": "A learned potential's quench, last relaxed in r²SCAN+rVV10 by our DFT code.", "cubic_cell_side_angstrom": 10.785, "positions_angstrom": {"Ge": [[7.21, 7.53, 4.66], [6.71, 10.55, 4.13]], "O": [[4.34, 1.8, 0.98], [2.27, 4.91, 8.49], [9.57, 9.3, 9.8], [4.18, 5.24, 3.29], [1.55, 8.07, 8.64], [0.68, 6.46, 7.06], [8.93, 3.44, 3.87], [6.05, 8.95, 4.46], [4.5, 4.22, 9.6], [7.29, 4.21, 8.18], [6.36, 4.02, 4.77], [9.55, 5.06, 6.68], [6.82, 9.0, 9.07], [3.09, 10.0, 1.09], [0.39, 5.18, 4.6], [6.05, 8.16, 1.03], [5.02, 2.82, 6.57], [6.47, 3.15, 2.18], [3.03, 7.13, 0.72], [8.98, 7.77, 6.83], [2.71, 0.56, 6.68], [8.95, 7.52, 1.13], [3.8, 8.24, 6.59], [8.94, 10.17, 1.41], [0.22, 10.22, 3.54], [10.02, 1.31, 9.36], [6.61, 6.45, 9.09], [3.86, 7.16, 9.06], [8.1, 0.41, 5.03], [0.9, 2.7, 3.67], [5.51, 0.71, 5.04], [4.3, 5.32, 7.01], [4.55, 1.62, 9.03], [0.34, 1.37, 5.72], [7.12, 1.38, 7.78], [0.57, 7.5, 3.49], [3.76, 2.76, 3.84], [2.7, 6.07, 5.19], [7.01, 0.14, 10.67], [2.54, 3.31, 6.11], [4.13, 9.93, 9.55], [0.68, 9.13, 1.17], [3.18, 7.79, 3.2], [2.14, 2.24, 9.07], [7.72, 5.1, 0.97], [9.57, 1.89, 1.26], [9.55, 4.13, 9.74], [2.45, 3.95, 1.16], [6.56, 7.1, 6.35], [7.26, 2.71, 10.26], [8.67, 2.65, 6.41], [0.03, 3.07, 7.62], [8.73, 8.63, 4.24], [10.24, 10.44, 7.4], [0.84, 5.68, 10.36], [8.44, 6.15, 4.6], [2.98, 10.66, 4.12], [6.7, 0.3, 2.53], [10.42, 4.8, 1.84], [1.33, 1.32, 0.88], [0.34, 8.7, 5.86], [4.94, 5.28, 0.89], [9.5, 6.58, 9.01], [5.54, 9.93, 7.21], [6.43, 6.59, 3.34], [1.42, 10.52, 9.58]], "Te": [[1.9, 6.04, 3.48]], "Zr": [[3.68, 3.24, 8.02], [9.88, 8.73, 2.44], [10.27, 3.41, 5.37], [2.11, 9.47, 2.7], [2.91, 5.36, 10.5], [4.31, 4.41, 5.21], [9.61, 5.72, 0.31], [5.46, 7.94, 8.01], [7.66, 8.96, 0.1], [10.4, 8.48, 8.15], [2.69, 6.66, 7.26], [10.26, 6.88, 5.39], [4.83, 6.99, 2.04], [0.83, 1.15, 7.92], [2.7, 8.7, 10.17], [5.96, 0.22, 8.91], [6.44, 4.62, 10.13], [4.06, 10.09, 5.87], [7.99, 6.06, 7.57], [10.04, 10.34, 5.36], [6.79, 2.21, 5.87], [4.38, 3.43, 2.03], [2.31, 1.75, 4.85], [0.49, 2.98, 1.76], [7.57, 4.68, 3.17], [3.12, 0.94, 10.46], [8.66, 2.65, 8.53], [10.54, 0.12, 0.13], [7.55, 1.6, 1.23], [0.2, 4.97, 8.45]]}}, "density": {"method": "The volume that VASP's r²SCAN+rVV10 gave after the learned potential's quench.", "known_error": "It was 4% from the measured density (root mean square) in 45 oxide glasses and dense films.", "g_per_cm3": 5.38}, "thermal_conductivity": {"method": "Calculated by the harmonic theory of Allen and Feldman, in r²SCAN+rVV10 without spin, by our plane-wave PAW DFT code. That relaxed the cell's atoms again at its volume, to 0.003 eV/Å, and found its force constants by perturbation theory, at 500 eV and Γ. They were interpolated to 4×4×4 wavevectors, with the long-ranged forces of the Born charges. A mode's diffusivity sums its couplings to the others by the heat flux, and we gave that sum's delta function a Gaussian's standard deviation of 1.1 meV, which is four spacings of the lower half of the modes. The modes have Bose–Einstein statistics, and the structure is frozen at every temperature. Anharmonicity, the long free paths of sound waves, any electrons' heat and a film's interfaces are left out.", "known_error": "It usually reads low, and it failed its check on films. For about 55 bulk oxide glasses at room temperature, it gave a median 0.8 of the measured value, and 0.65 to 1.1 for eight in ten. About a quarter of those were measured as diffusivities, which we multiplied by our own heat capacities. For 19 oxide and nitride films the median was 0.8 too, but that range was 0.5 to 1.6, and it predicted the changes between one laboratory's films no better than assuming none. In–Zn and In–Ga–Zn oxides read 0.45 to 0.75, and no oxide of Hf or Zr could be checked. Other temperatures are nearly unchecked, and the cold values can be much lower still, as Si₃N₄'s was at 100 K.", "at_300_k_w_per_m_k": 1.02, "along_x_y_and_z_at_300_k_w_per_m_k": [1.04, 1.02, 1.01], "by_temperature_w_per_m_k": {"100 K": 0.492, "150 K": 0.7, "200 K": 0.847, "250 K": 0.95, "300 K": 1.02, "400 K": 1.11, "500 K": 1.16, "600 K": 1.19}}, "dielectric_response": {"method": "Perturbation theory in r²SCAN+rVV10 by our DFT code, on a shifted 2×2×2 mesh, with the ions' part from the harmonic modes at Γ. One soft mode can dominate that part in a cell.", "known_error": "These weren't themselves checked against measurements. In 356 oxide cells both constants were a median 2% above those of a method in VASP, whose static constant erred by about 25% against measured oxides. That one was 1.6 to 1.8 times too high for five of nine films with much La or Zr, and only 0.4 to 0.6 of the four highest measured constants, those of Nb₂O₅, SrTa₂O₆, LaLuO₃ and a bismuth borate.", "electronic_dielectric_constant": 4.62, "static_dielectric_constant": 23.2, "mean_born_charges_e": {"Ge": 3.8, "O": -2.55, "Te": 4.83, "Zr": 5.21}}, "run_times": ["r²SCAN+rVV10 relaxation, perturbation theory with a field and Allen–Feldman sums in our DFT code (99 atoms): 587 s on 16 vCPUs (AMD EPYC)."]}